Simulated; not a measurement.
{"formula": "EuC6", "space_group": "P6_3/mmc", "property": "relaxed structure and formation energy", "method": {"name": "r²SCAN", "program": "dft", "known_error": "On alloys and other crystals with few anions or none in our tests, it missed measured formation enthalpies by 0.05 eV per atom and volumes by 1.5% on average. Its competing phases and elements may have used any of our builds. Put on one zero, their energies agreed within 0.13 meV per atom in nine of ten, but about one magnetic run in fifty ended in another state."}, "notes": ["A learned potential took the relaxation's first steps, and DFT finished it. No distortion of lower symmetry was looked for, except any that an order of spins or orbitals brings, so the crystal may be unstable against one.", "The hull is built from a list of measured and predicted phases of these elements, in the same method. Most of those were relaxed by a learned potential and then loosely by DFT, which in a few left the potential's cell as it was.", "The states at the Fermi level are averaged over about 0.1 eV.", "Our list of phases has no other structure of this formula, so none was compared.", "r²SCAN puts Eu's filled 4f levels too high, which narrows the gap of a compound of divalent Eu or closes it, and its volume can be 5% too small.", "r²SCAN can choose the wrong magnetic order in a metal."], "structure": {"cell": {"a": 4.316, "c": 9.551}, "sites": [["Eu", "2c", "1/3", "2/3", 0.25], ["C", "12i", 0.3335, 0, 0]], "relaxed_in": "r²SCAN", "before_relaxation": {"source": "a calculated one from the Materials Project", "space_group": "P6_3/mmc", "cell": {"a": 4.316, "c": 9.577}, "sites": [["Eu", "2c", "1/3", "2/3", 0.25], ["C", "12i", 0.3334, 0, 0]]}}, "values": {"formation_energy_eV_per_atom": -0.109, "energy_above_hull_meV_per_atom": 0, "cohesive_energy_eV_per_atom": 6.95, "band_gap_eV": 0.0, "states_at_fermi_level_per_eV_per_atom": 0.24, "unenhanced_sommerfeld_coefficient_mJ_per_K2_per_mol_of_atoms": 0.56, "density_g_per_cm3": 4.83, "volume_Å3_per_atom": 11.0, "magnetic_order": "antiferromagnetic", "kind_of_order_is_decided_in_this_method": true, "net_moment_μB_per_formula_unit": 0.0, "dimensions_of_bonding": 3, "is_polar": false, "nearest_neighbours_Å": {"C–C": 1.44, "Eu–C": 2.79}, "neighbours": {"Eu": "12 C at 2.79 Å", "C": "3 C at 1.44 Å and 2 Eu at 2.79 Å"}, "lowest_mixture_of_other_formulas": [{"formula": "EuC18", "space_group": "P-62m", "share_of_atoms": 0.74, "formation_energy_eV_per_atom": -0.036, "structure_is_by_analogy": true}, {"formula": "Eu2C3", "space_group": "C2/m", "share_of_atoms": 0.26, "formation_energy_eV_per_atom": -0.266, "structure_is_from": "our own calculations"}], "energy_above_that_mixture_meV_per_atom": -13}, "measured": ["The measured magnetic order is antiferromagnetic, in an incommensurate pattern, by zero-field muon spectroscopy, at low temperature (Lamura et al., Carbon, 2012).", "The measured Néel temperature is 42 K (quoted by Lamura et al., Carbon, 2012).", "A real order can be non-collinear, or repeat over a longer distance than any of the few arrangements that are calculated."], "notes_on_the_results": {"notes": ["Through its 12 C, Eu shares edges with 6 Eu.", "The formation energy is relative to distorted bcc Eu (antiferromagnetic in r²SCAN) and graphite.", "The relaxed crystal is itself among the listed phases, one from the Materials Project, and the Materials Project or the COD lists a sample in its space group.", "Its electrons could fill whole bands, but these overlap the next by at least 1.92 eV."]}, "run_times": {"relaxation_and_ground_state": ["r²SCAN single point, 4 runs (14 atoms, spin-polarised): from 9 s (81 k-points) to 20 s (324 k-points, light settings) on 4 vCPUs (AMD EPYC), summing to 57 s.", "r²SCAN single point, 10 runs (spin-polarised): from 8 s (14 atoms, 720 k-points) to 48 s (56 atoms, 144 k-points, light settings) on 16 vCPUs (AMD EPYC), summing to 2.8 min.", "r²SCAN relaxation, 4 runs (spin-polarised): from 10 s (14 atoms, 324 k-points, 6 steps) to 35 s (28 atoms, 432 k-points, 7 steps) on 16 vCPUs (AMD EPYC), summing to 76 s.", "r²SCAN single point with band energies (28 atoms, 432 k-points, bands at 111 k-points, spin-polarised): 31 s on 16 vCPUs (AMD EPYC).", "Together these used 78 vCPU-minutes."]}}